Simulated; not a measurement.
{"formula": "CuSb2Xe4F20", "space_group": "I-4", "property": "Mössbauer parameters", "of": {"nucleus": "121Sb"}, "method": {"name": "r²SCAN+rVV10", "program": "dft", "known_error": "In our tests its isomer shifts missed 16 measured ones by 0.5 mm/s on average, and its quadrupole couplings missed 83 measured ones of various elements, three of them Sb's, by 10% in the median."}, "notes": ["The hyperfine field rests on the calculated magnetic order, leaves out its orbital and dipolar parts, and isn't given as a value. At Sb in Pd₂MnSb it was 15% too large (Phys. Rev. C 13, OSTI 7362589).", "The isomer shift is against InSb, from the density at the nucleus by a straight line that is fitted to the measured shifts of 16 sites. In our tests that line put InSb itself at +0.47 mm/s, and not at zero. How well it ranks similar crystals hasn't been tested.", "Spin–orbit coupling is left out, which can move the gradients at and beside Sb and Xe. In our tests it moved some heavy elements' by next to nothing, and Bi's in Bi₂Se₃ by over half.", "The gradients are those of the magnetic state, whose order, uneven filling of the orbitals or slight distortion can give a site a gradient or an asymmetry that the structure's symmetry forbids.", "The remaining notes are on the crystal's structure and ground state.", "In our tests on five chlorides and bromides, the gap in r²SCAN with a U was up to 1.5 eV too narrow. We have tested no fluoride, whose gap may be several eV too narrow.", "With spin–orbit coupling a gap in r²SCAN+U+rVV10 is usually too narrow, so it needn't be nearer the real one than the gap without.", "r²SCAN+U+rVV10 can choose the wrong magnetic order, or give one to a crystal that really has none."], "caution": "The crystal's structure or ground state is in some doubt; see the notes after the results.", "structure": {"cell": {"a": 10.735, "c": 8.233}, "sites": [["Cu", "2a", 0, 0, 0], ["Sb", "2b", 0, 0, 0.5], ["Sb", "2c", 0, 0.5, 0.25], ["Xe", "8g", 0.1552, 0.2728, 0.8677], ["F", "4e", 0, 0, 0.267], ["F", "4f", 0, 0.5, 0.0192], ["F", "8g", 0.0263, 0.1765, 0.0164], ["F", "8g", 0.0507, 0.1683, 0.503], ["F", "8g", 0.117, 0.6316, 0.2557], ["F", "8g", 0.1365, 0.7682, 0.7755]], "relaxed_in": "r²SCAN+U+rVV10 (U = 3 eV on Cu)", "starting_structure": "a measured one from the Crystallography Open Database"}, "values": {"sites": {"Sb1": {"isomer_shift_mm_per_s": 9.82, "quadrupole_coupling_mm_per_s": -3.75, "Vzz_1e21_V_per_m2": 8.56, "asymmetry": 0, "Vzz_axis": "along c (towards a neighbouring F)", "contact_hyperfine_field_T": null}, "Sb2": {"isomer_shift_mm_per_s": 9.98, "quadrupole_coupling_mm_per_s": -0.56, "Vzz_1e21_V_per_m2": 1.28, "asymmetry": 0, "Vzz_axis": "along c (towards a neighbouring F)", "contact_hyperfine_field_T": null}}, "mean_isomer_shift_mm_per_s": 9.9}, "ground_state": {"method": "r²SCAN+U+rVV10", "program": "dft", "energy_above_hull_meV_per_atom": 0, "magnetic_order": "ferromagnetic", "kind_of_order_is_decided_in_this_method": false}, "notes_on_the_results": {"notes": ["The parameters are for atoms at rest. Velocities are for the γ ray of 37.13 keV. They are calculated without the U, on the structure and in the magnetic order that r²SCAN+U+rVV10 gave. The coupling is eQVzz, for the ground level's tabulated quadrupole moment Q of −543 mb (Stone, IAEA, INDC(NDS)-0833, 2021). A site's number counts its element's sites in the structure's order.", "At Sb1 the calculation gives a contact hyperfine field of −3.2 T, counted as positive along the crystal's net spin moment.", "At Sb2 the calculation gives a contact hyperfine field of zero.", "By Löwdin's projections, Sb1's valence shell holds 0.88 s and 1.45 p electrons, of which the p orbital along the axis of Vzz holds 0.48 electrons, and the two across it 0.48 each on average; Sb2's valence shell holds 0.87 s and 1.46 p electrons, of which the p orbital along the axis of Vzz holds 0.49 electrons, and the two across it 0.49 each on average. These counts move charge from anions to cations, so they compare only between sites with like neighbours, and to about 0.03 electron. In our tests an imbalance of under 0.2 electron followed the gradient poorly. In a few test crystals an s electron was worth about −19 mm/s of shift, and a p electron +1.", "The remaining notes are on the crystal's structure and ground state.", "Its volume ends 7% smaller than in the measured structure from which it began. The calculation leaves out thermal and zero-point expansion.", "The magnetic order is undecided, since the lowest states are too close to rank with confidence. The spins lie 8.2 Å or more apart and hardly couple, so they would be paramagnetic at all but the lowest temperatures.", "The electrons with a U may settle in several states, and this is the lowest that a search found in this cell."]}, "run_times": {"this_property": ["r²SCAN+rVV10 single point, 3 runs (27 atoms, spin-polarised): from 67 s (3×3×3 k-mesh) to 96 s (96 k-points) on 16 vCPUs (AMD EPYC), summing to 4.2 min.", "r²SCAN+rVV10 single point with electric field gradients (27 atoms, 96 k-points, spin-polarised): 94 s on 16 vCPUs (AMD EPYC).", "Together these used 93 vCPU-minutes."]}}